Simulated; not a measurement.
{"formula": "Rb2NiBr6", "space_group": "Fm-3m", "property": "Bader charges", "method": {"name": "r²SCAN+U+rVV10 (U = 2.4 eV on Ni), with Bader's analysis of the density", "program": "our DFT code", "known_error": "In our tests on over 100 crystals, our DFT code's and VASP's mean charges of an element differed by 0.01 e in the median, and by about 0.3 e at most, in perchlorates, where our DFT code's match a calculation with all the electrons."}, "notes": ["A Bader charge is not an oxidation state: in a salt it's usually smaller, and in an alloy it also counts how the atoms share the space.", "Our own script averages the atoms' charges, and gives any maximum of the density on a bond between two like atoms of a non-metal or metalloid to those atoms.", "Electrons between the atoms, as in an electride, count as an atom's unless the density has a maximum there.", "The remaining notes are on the crystal's structure and ground state.", "r²SCAN+U+rVV10 can choose the wrong magnetic order, or give one to a crystal that really has none."], "caution": "The crystal's structure or ground state is in some doubt; see the notes after the results.", "structure": {"cell": {"a": 10.15}, "sites": [["Rb", "8c", 0.25, 0.25, 0.25], ["Ni", "4a", 0, 0, 0], ["Br", "24e", 0.2404, 0, 0]], "relaxed_in": "r²SCAN+U+rVV10 (U = 2.4 eV on Ni)", "starting_structure": "a calculated one from the Alexandria database"}, "values": {"mean_charges_e": {"Rb": 0.85, "Ni": 0.92, "Br": -0.44}, "mean_basin_volumes_Å3": {"Rb": 26.3, "Ni": 10.0, "Br": 33.1}}, "ground_state": {"method": "r²SCAN+U+rVV10", "program": "our DFT code", "energy_above_hull_meV_per_atom": 101, "magnetic_order": "ferrimagnetic"}, "notes_on_the_results": {"notes": ["The remaining notes are on the crystal's structure and ground state.", "The crystal comes out as a metal with its U, which suits insulators: a U favours moments, and an order of charges or orbitals that would open a gap can be missed."]}, "run_times": {"this_property": ["Our DFT code, r²SCAN+U+rVV10 single point with Bader charges (9 atoms, 8×8×8 k-mesh, spin-polarised): 19 s on 16 vCPUs (Intel Xeon)."]}}